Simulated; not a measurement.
{"series": "The ions of Hf(CO)X4, in the gas", "what_changes": "the ligand X", "about": "These values are gathered from the members' own records, and the series may have further members that aren't given here. A pair of members is compared in the methods that have both. The methods disagree on it if two put it in opposite orders, each by more than any stated margin, and it's otherwise too close to tell if one is within that margin. Signs are counted likewise. A percentage is null where the mean size is within the margin. Agreement between methods doesn't show that they're right.", "quantities": [{"quantity": "the vertical ionisation energy, in eV", "methods_and_checks": ["Single points in PySCF, in a triple-zeta basis with diffuse functions (quadruple zeta for CCSD(T)), on ωB97X-D3(BJ) structures, with a shared spin–orbit shift and, unless the value is vertical, zero-point energy. A member may never have been made. The check that follows covers only the members that are marked as within it. On 24 measured vertical ionisation energies of transition metals' compounds (d⁰ and d¹⁰ halides and oxides, metallocenes and two carbonyls), ωB97M-V is off by a mean of 0.22 eV (2.3%), which passes the limit of 5% that was set beforehand, as do its trends."], "members": [{"member": "HfF4(CO) (X = F)", "ωB97M-V": 14.15, "PBE0-D3(BJ)": 13.62, "r²SCAN-D4": 13.03, "B2GP-PLYP-D3(BJ)": 14.1, "CCSD(T)": 14.49}, {"member": "HfCl4(CO) (X = Cl)", "ωB97M-V": 11.6, "PBE0-D3(BJ)": 11.14, "r²SCAN-D4": 10.83, "B2GP-PLYP-D3(BJ)": 11.56, "CCSD(T)": 11.65}, {"member": "Hf(OMe)4(CO) (X = OMe, methoxo)", "ωB97M-V": 9.55, "PBE0-D3(BJ)": 8.95, "r²SCAN-D4": 8.46, "B2GP-PLYP-D3(BJ)": 9.63}], "agreement": {"margin": 0.05, "all methods": {"on_each_member's_sign": {"agree": 3, "disagree": 0}, "on_each_pair's_order": {"agree": 3, "disagree": 0}}, "PBE0-D3(BJ) against ωB97M-V": {"on_each_member's_sign": {"agree": 3, "disagree": 0}, "on_each_pair's_order": {"agree": 3, "disagree": 0}, "mean_difference": -0.53, "mean_absolute_difference_as_percent_of_the_mean_size": 4.5, "mean_absolute_difference_in_changes_between_members_as_percent_of_their_mean_size": 3.0}, "r²SCAN-D4 against ωB97M-V": {"on_each_member's_sign": {"agree": 3, "disagree": 0}, "on_each_pair's_order": {"agree": 3, "disagree": 0}, "mean_difference": -0.993, "mean_absolute_difference_as_percent_of_the_mean_size": 8.4, "mean_absolute_difference_in_changes_between_members_as_percent_of_their_mean_size": 7.6}, "B2GP-PLYP-D3(BJ) against ωB97M-V": {"on_each_member's_sign": {"agree": 3, "disagree": 0}, "on_each_pair's_order": {"agree": 3, "disagree": 0}, "mean_difference": -0.00333, "mean_absolute_difference_as_percent_of_the_mean_size": 0.5, "mean_absolute_difference_in_changes_between_members_as_percent_of_their_mean_size": 2.8}, "CCSD(T) against ωB97M-V": {"on_each_member's_sign": {"agree": 2, "disagree": 0}, "on_each_pair's_order": {"agree": 1, "disagree": 0}, "mean_difference": 0.195, "mean_absolute_difference_as_percent_of_the_mean_size": 1.5, "mean_absolute_difference_in_changes_between_members_as_percent_of_their_mean_size": 11.4}}}, {"quantity": "the adiabatic ionisation energy, in eV", "methods_and_checks": ["Single points in PySCF, in a triple-zeta basis with diffuse functions (quadruple zeta for CCSD(T)), on ωB97X-D3(BJ) structures, with a shared spin–orbit shift and, unless the value is vertical, zero-point energy. A member may never have been made. Each ion has the lowest form that any start reached. Other isomers weren't searched for, and may lie lower. The check that follows covers only the members that are marked as within it. On 23 measured adiabatic ionisation energies of transition metals' compounds (small oxides, carbonyls, Cp compounds and three monofluorides), ωB97M-V is off by a mean of 0.22 eV (2.9%), which passes the limit of 5% that was set beforehand, as do its trends."], "members": [{"member": "HfF4(CO) (X = F)", "note": "HfF4(CO)⁺ has 1 stretched or broken Hf–C bond (3.62 Å). Without the long bond, its pieces are HfF4 (Hirshfeld charge +0.58) and CO (Hirshfeld charge +0.42). They share the spin, and are closest at F and C (1.60 Å). DFT tends to favour such a sharing of the charge falsely. So this value isn't comparable with an intact ion's.", "ωB97M-V": 12.44, "PBE0-D3(BJ)": 12.11, "r²SCAN-D4": 12.02, "B2GP-PLYP-D3(BJ)": 12.41, "CCSD(T)": 12.49}, {"member": "HfCl4(CO) (X = Cl)", "ωB97M-V": 10.63, "PBE0-D3(BJ)": 10.43, "r²SCAN-D4": 10.39, "B2GP-PLYP-D3(BJ)": 10.58, "CCSD(T)": 10.7}, {"member": "Hf(OMe)4(CO) (X = OMe, methoxo)", "ωB97M-V": 8.69, "PBE0-D3(BJ)": 8.49, "r²SCAN-D4": 8.32, "B2GP-PLYP-D3(BJ)": 8.68}], "agreement": {"margin": 0.05, "all methods": {"on_each_member's_sign": {"agree": 3, "disagree": 0}, "on_each_pair's_order": {"agree": 3, "disagree": 0}}, "PBE0-D3(BJ) against ωB97M-V": {"on_each_member's_sign": {"agree": 3, "disagree": 0}, "on_each_pair's_order": {"agree": 3, "disagree": 0}, "mean_difference": -0.243, "mean_absolute_difference_as_percent_of_the_mean_size": 2.3, "mean_absolute_difference_in_changes_between_members_as_percent_of_their_mean_size": 3.5}, "r²SCAN-D4 against ωB97M-V": {"on_each_member's_sign": {"agree": 3, "disagree": 0}, "on_each_pair's_order": {"agree": 3, "disagree": 0}, "mean_difference": -0.343, "mean_absolute_difference_as_percent_of_the_mean_size": 3.2, "mean_absolute_difference_in_changes_between_members_as_percent_of_their_mean_size": 4.8}, "B2GP-PLYP-D3(BJ) against ωB97M-V": {"on_each_member's_sign": {"agree": 3, "disagree": 0}, "on_each_pair's_order": {"agree": 3, "disagree": 0}, "mean_difference": -0.03, "mean_absolute_difference_as_percent_of_the_mean_size": 0.3, "mean_absolute_difference_in_changes_between_members_as_percent_of_their_mean_size": 1.1}, "CCSD(T) against ωB97M-V": {"on_each_member's_sign": {"agree": 2, "disagree": 0}, "on_each_pair's_order": {"agree": 1, "disagree": 0}, "mean_difference": 0.06, "mean_absolute_difference_as_percent_of_the_mean_size": 0.5, "mean_absolute_difference_in_changes_between_members_as_percent_of_their_mean_size": 1.1}}}, {"quantity": "the adiabatic electron affinity, in eV", "methods_and_checks": ["Single points in PySCF, in a triple-zeta basis with diffuse functions (quadruple zeta for CCSD(T)), on ωB97X-D3(BJ) structures, with a shared spin–orbit shift and, unless the value is vertical, zero-point energy. A member may never have been made. Each ion has the lowest form that any start reached. Other isomers weren't searched for, and may lie lower. The check that follows covers only the members that are marked as within it. On 36 measured adiabatic electron affinities of transition metals' compounds (mostly oxides and carbonyls, with only two halides), ωB97M-V is off by a mean of 0.20 eV (9.8%), which passes the limit of 12% that was set beforehand, as do its trends."], "members": [{"member": "HfF4(CO) (X = F)", "ωB97M-V": 1.1, "PBE0-D3(BJ)": 1.3, "r²SCAN-D4": 1.36, "B2GP-PLYP-D3(BJ)": 1.11, "CCSD(T)": 1.05}, {"member": "HfCl4(CO) (X = Cl)", "ωB97M-V": 1.86, "PBE0-D3(BJ)": 2.04, "r²SCAN-D4": 2.1, "B2GP-PLYP-D3(BJ)": 1.83, "CCSD(T)": 1.79}, {"member": "Hf(OMe)4(CO) (X = OMe, methoxo)", "ωB97M-V": 0.33, "PBE0-D3(BJ)": 0.55, "r²SCAN-D4": 0.69, "B2GP-PLYP-D3(BJ)": 0.29}], "agreement": {"margin": 0.05, "all methods": {"on_each_member's_sign": {"agree": 3, "disagree": 0}, "on_each_pair's_order": {"agree": 3, "disagree": 0}}, "PBE0-D3(BJ) against ωB97M-V": {"on_each_member's_sign": {"agree": 3, "disagree": 0}, "on_each_pair's_order": {"agree": 3, "disagree": 0}, "mean_difference": 0.2, "mean_absolute_difference_as_percent_of_the_mean_size": 18.2, "mean_absolute_difference_in_changes_between_members_as_percent_of_their_mean_size": 2.6}, "r²SCAN-D4 against ωB97M-V": {"on_each_member's_sign": {"agree": 3, "disagree": 0}, "on_each_pair's_order": {"agree": 3, "disagree": 0}, "mean_difference": 0.287, "mean_absolute_difference_as_percent_of_the_mean_size": 26.1, "mean_absolute_difference_in_changes_between_members_as_percent_of_their_mean_size": 7.8}, "B2GP-PLYP-D3(BJ) against ωB97M-V": {"on_each_member's_sign": {"agree": 3, "disagree": 0}, "on_each_pair's_order": {"agree": 3, "disagree": 0}, "mean_difference": -0.02, "mean_absolute_difference_as_percent_of_the_mean_size": 2.4, "mean_absolute_difference_in_changes_between_members_as_percent_of_their_mean_size": 3.3}, "CCSD(T) against ωB97M-V": {"on_each_member's_sign": {"agree": 2, "disagree": 0}, "on_each_pair's_order": {"agree": 1, "disagree": 0}, "mean_difference": -0.06, "mean_absolute_difference_as_percent_of_the_mean_size": 4.1, "mean_absolute_difference_in_changes_between_members_as_percent_of_their_mean_size": 2.6}}}, {"quantity": "the peak of the total cross section for ionisation by electrons, in Å²", "methods_and_checks": ["The binary-encounter-Bethe (BEB) model, on PySCF's Hartree–Fock orbitals with its threshold moved to DFT's ionisation energy, or on G₀W₀'s levels from ωB97X-D3(BJ). Both have core potentials beyond Ne. On 1 measured peak cross section of a transition metal's compound, BEB on Hartree–Fock's levels is off by 0.30 Å² (2.0%), but that is too few to judge."], "members": [{"member": "HfF4(CO) (X = F)", "BEB on Hartree–Fock's levels": 9.15, "BEB on G₀W₀'s levels": 10.9}, {"member": "HfCl4(CO) (X = Cl)", "BEB on Hartree–Fock's levels": 17.7, "BEB on G₀W₀'s levels": 20.0}, {"member": "Hf(OMe)4(CO) (X = OMe, methoxo)", "BEB on Hartree–Fock's levels": 24.0, "BEB on G₀W₀'s levels": 27.3}], "agreement": {"BEB on G₀W₀'s levels against BEB on Hartree–Fock's levels": {"on_each_member's_sign": {"agree": 3, "disagree": 0}, "on_each_pair's_order": {"agree": 3, "disagree": 0}, "mean_difference": 2.45, "mean_absolute_difference_as_percent_of_the_mean_size": 14.5, "mean_absolute_difference_in_changes_between_members_as_percent_of_their_mean_size": 10.4}}}, {"quantity": "the mean static electronic polarisability, in Å³", "methods_and_checks": ["ωB97M-V without its VV10 term, in PySCF, with all electrons in x2c-TZVPPall and diffuse functions. The polarisability is the electronic part alone, from the dipole in small static fields. The check that follows covers only the members that are marked as within it. On 16 measured polarisabilities (of hydrides, halides, three metallocenes and OsO4), ωB97M-V is off by a mean of 0.31 Å³ (3.6%), which passes the limit of 6% that was set beforehand, as do its trends."], "members": [{"member": "HfF4(CO) (X = F)", "ωB97M-V": 7.05}, {"member": "HfCl4(CO) (X = Cl)", "ωB97M-V": 16.0}, {"member": "Hf(OMe)4(CO) (X = OMe, methoxo)", "ωB97M-V": 18.6}]}]}